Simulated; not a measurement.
{"formula": "La3Rh2Al9", "space_group": "Immm", "property": "orbital make-up of the electronic states", "method": {"name": "r²SCAN, with Löwdin's projections of the states", "program": "our DFT code", "known_error": "In our tests on 61 crystals, our DFT code and VASP agreed within 0.05 eV on a centre and 1 point on a share nine times in ten, but another choice of orbitals often changes a share by 10 to 60% of itself, and typically moves a centre by 0.1 eV, or by 0.3 for an early metal's d and 0.7 for a metal's p."}, "notes": ["Our DFT code projects the states on free atoms' orbitals, made orthogonal by Löwdin's method, and our own script averages over energy, so counts and shares are approximate.", "A shell's centre is the mean energy of the middle 80% of its filled states, over all its element's atoms, and its marks are the means around their 10% and 90% points. Its count includes its share of the bonds, so a formally empty shell has one too.", "Energies are from the Fermi level, and states are counted down to −12 eV, or −17 for La 5d and Al 3p. A shell may have gaps between its marks, so its centre is a mean and needn't be a level. Weight in a distant band can pull a mark far out, and the centre too.", "Densities of states are of both spins, and are converged to about 5%, except beside narrow peaks and in dips. Those at the Fermi level are averaged over about 0.1 eV, so beside a steep edge they take in its tail.", "The rest of the states lies in shells that aren't named, such as most elements' outer s, or in no orbital, as between the atoms. Most metals' empty p shells aren't projected on, so their neighbours' counts and shares take in part of that weight.", "The d shell of La is wide enough to take in part of the neighbours' states, so its weight in the filled states and at the Fermi level can be too high.", "The f shell of La is empty in the free atom, so its count is mixed in from other states, and its weight in the filled states and at the Fermi level depends much on the projection."], "structure": {"cell": {"a": 4.416, "b": 9.914, "c": 12.785}, "sites": [["La", "2a", 0, 0, 0], ["La", "4i", 0, 0, 0.2999], ["Rh", "4h", 0, 0.1906, 0.5], ["Al", "2d", 0.5, 0, 0.5], ["Al", "8l", 0, 0.2821, 0.1224], ["Al", "8l", 0, 0.3559, 0.3459]], "relaxed_in": "r²SCAN", "starting_structure": "a calculated one from the Alexandria database"}, "values": {"filled_shells": {"La 5d": {"electrons_per_atom": 2.4, "centre_eV": -2.25, "lower_mark_eV": -6.0, "upper_mark_eV": -0.4}, "La 4f": {"electrons_per_atom": 0.2, "centre_eV": -1.54, "lower_mark_eV": -4.2, "upper_mark_eV": -0.2}, "Rh 4d": {"electrons_per_atom": 8.4, "centre_eV": -2.59, "lower_mark_eV": -4.3, "upper_mark_eV": -1.1}, "Al 3p": {"electrons_per_atom": 2.1, "centre_eV": -2.9, "lower_mark_eV": -7.7, "upper_mark_eV": -0.6}}, "states_at_the_fermi_level_per_eV_per_atom": 0.4, "mean_states_per_eV_per_atom_in_ranges_from_the_fermi_level": {"−1.5 to 0 eV": 0.62, "−0.3 to 0 eV": 0.47, "0 to 0.3 eV": 0.36, "0 to 1.5 eV": 0.42}, "shares_at_the_fermi_level_percent": {"Al 3p": 40, "La 5d": 32, "Rh 4d": 17, "La 4f": 3, "the rest": 8}, "states_at_the_fermi_level_per_eV_per_atom_of_its_element": {"La 5d": 0.6, "La 4f": 0.059, "Rh 4d": 0.49, "Al 3p": 0.25}}, "ground_state": {"method": "r²SCAN", "program": "our DFT code", "energy_above_hull_meV_per_atom": 77, "magnetic_order": "none"}, "notes_on_the_results": {"notes": ["Within 1.5 eV of the Fermi level the density of states, per eV and atom and averaged over about 0.1 eV, is highest (0.79) at −0.80 eV. Within 1.5 eV of the Fermi level it is lowest (0.19) at +0.40 eV."]}, "run_times": {"this_property": ["Our DFT code, r²SCAN single point with density of states (14 atoms, 9×9×9 k-mesh, 16×16×16 k-mesh for the density of states): 48 s on 16 vCPUs (AMD EPYC)."]}}